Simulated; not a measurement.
{"formula": "HgCdO2", "space_group": "R-3m", "property": "point defect", "of": {"defect": "O vacancy"}, "method": {"name": "r²SCAN supercell at one k-point, searched from several starting structures in PBEsol, corrected for its size, and set against HSE06's band edges", "program": "VASP 6.6.1, with our DFT code for the band edges and the permittivity, and pydefect 0.10.1 for the correction", "known_error": "Seven anion vacancies' levels were 0.6 eV from measured ones on average; formation energies were 0.5 eV off for Schottky and Frenkel pairs, nearly all in halides, and a like calculation of neutral oxygen vacancies was 0.8 eV off."}, "notes": ["Charges from +2 to 0 were calculated, in a supercell of 48 atoms whose images lie 9.6 Å apart. There, at one mean-value k-point, away from Γ, VASP relaxed six defect structures with PBEsol, and then, with r²SCAN, the best at each charge that the defect held. A relaxation stops, often at its first step in the second functional, once it is predicted to gain under 4 meV more in the first or 8 meV in the second, and that gain is counted. One that runs out of steps may have up to 50 meV left. The size correction (after Kumagai and Oba) uses a static permittivity of 7.4 to 10.5 by axis.", "The remaining notes are on the crystal's structure and ground state.", "The gap of an oxide of Zn, Cd, In or tetravalent Sn in r²SCAN is often half the real one."], "caution": "Some of these results are doubtful; see the notes after them.", "structure": {"cell": {"a": 3.49, "c": 18.682}, "sites": [["Hg", "3a", 0, 0, 0], ["Cd", "3b", 0, 0, 0.5], ["O", "6c", 0, 0, 0.1057]], "relaxed_in": "r²SCAN", "starting_structure": "a calculated one from the Materials Project"}, "values": {"host_band_gap_eV": 1.92, "stable_charges": [0], "further_charges_may_be_stable": true, "transition_levels": [], "formation_energy_with_fermi_level_at_valence_band_top_eV": {"0": 0.69}, "formation_energy_with_fermi_level_in_mid_gap_eV": 0.69, "growth_for_these_energies": {"chemical_potentials_from_elements_at_0_K_eV": {"O": -0.9}, "in_equilibrium_with": ["elemental Hg", "solid CdO from the Materials Project"]}}, "ground_state": {"method": "r²SCAN", "program": "our DFT code", "energy_above_hull_meV_per_atom": 0, "magnetic_order": "none"}, "notes_on_the_results": {"notes": ["Aligned by the mean electrostatic potential, HSE06's valence-band top lies 0.70 eV below r²SCAN's, and its conduction-band bottom 0.35 eV above r²SCAN's, whose gap is 0.87 eV with the supercell's settings. These values leave out spin–orbit coupling, which widens the ground state's gap by 0.04 eV. Unless it is said below, a deep level stays put while those edges move, so its depth changes by that edge's shift.", "The defect is neutral at every Fermi level, with no level in the gap.", "At a charge of 0, its nearest Hg (at first 1.97 Å away) moves about 0.45 Å inwards, and its 3 nearest Cd (at first 2.31 Å away) move about 0.05 Å outwards.", "By these energies the crystal can't form from O₂ at 1000 K and 1 bar (−1.10 eV for O), so the growth that needs the least of that gas is taken, whether or not it is the best.", "No run was made at a negative charge, since the search stops where PBEsol shows no level of the defect's own for more electrons, so such a state isn't ruled out."]}, "run_times": {"this_property": ["Our DFT code, HSE06 single point (4 atoms, 256 k-points): 15 s on 16 vCPUs (AMD EPYC).", "Our DFT code, r²SCAN single point with band energies (4 atoms, 432 k-points, bands at 4 k-points): 5 s on 4 vCPUs (AMD EPYC).", "Our DFT code, r²SCAN DFPT Γ-point phonons, permittivity and Born charges with their ground state (4 atoms, 432 k-points, 1,372-point k-mesh for the density and further k-points of its own for the field's response): 41 s on 16 vCPUs (AMD EPYC).", "pydefect, finite-size charge corrections, 3 runs: 2 to 3 s each on 4 vCPUs (AMD EPYC), summing to 8 s.", "Its runs, timed or not, include those on the perfect crystal, and any on an element, but not those behind its hull of competing phases."]}}